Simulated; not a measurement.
{"formula": "RbBeCrS3", "space_group": "Cmcm", "property": "relaxed structure and formation energy", "method": {"name": "r²SCAN", "program": "dft", "known_error": "On compounds other than oxides and halides in our tests, it missed measured formation enthalpies by 0.06 eV per atom and volumes by 1.6% on average. Its competing phases and elements may have used any of our builds. Put on one zero, their energies agreed within 0.13 meV per atom in nine of ten, but about one magnetic run in fifty ended in another state."}, "notes": ["A learned potential took the relaxation's first steps, and DFT finished it. No distortion of lower symmetry was looked for, except any that an order of spins or orbitals brings, so the crystal may be unstable against one.", "The hull is built from a list of measured and predicted phases of these elements, in the same method. Most of those were relaxed by a learned potential and then loosely by DFT, which in a few left the potential's cell as it was.", "In our tests the cohesive energies of 22 transition metals missed by 0.4 eV per atom on average, and a compound carries its elements' errors in proportion.", "A label such as S1 counts that element's sites, in the structure's order.", "Our list of phases has no other structure of this formula, so none was compared.", "r²SCAN can choose the wrong magnetic order, or give one to a crystal that really has none."], "caution": "Some of these results are doubtful; see the notes after them.", "values": {"formation_energy_eV_per_atom": -1.245, "energy_above_hull_meV_per_atom": 0, "cohesive_energy_eV_per_atom": 4.06, "band_gap_eV": 1.64, "gap_is_direct": false, "least_direct_gap_eV": 1.72, "density_g_per_cm3": 3.27, "volume_Å3_per_atom": 20.54, "magnetic_order": "antiferromagnetic", "kind_of_order_is_decided_in_this_method": true, "net_moment_μB_per_formula_unit": 0.0, "dimensions_of_bonding": 3, "is_polar": false, "nearest_neighbours_Å": {"Be–S": 2.08, "Cr–S": 2.43, "Rb–S": 3.32}, "neighbours": {"Rb": "8 S (2 at 3.32, 4 at 3.38 and 2 at 3.52 Å)", "Be": "4 S (2 at 2.08 and 2 at 2.18 Å) [BeS₄ tetrahedron, angles 107 to 120°]", "Cr": "6 S (4 at 2.43 and 2 at 2.47 Å) [CrS₆ octahedron, angles 85 to 95°]", "S1": "2 Be at 2.18 Å (110° apart), 2 Cr at 2.47 Å and 2 Rb at 3.32 Å", "S2": "1 Be at 2.08 Å, 2 Cr at 2.43 Å and 3 Rb (2 at 3.38 and 1 at 3.52 Å)"}, "shortest_distances_of_other_pairs_Å": {"Be–Cr": 3.0, "Rb–Rb": 3.58, "Be–Be": 3.58, "Cr–Cr": 3.58, "Rb–Be": 3.74}, "lowest_mixture_of_other_formulas": [{"formula": "Rb2Be3S4", "space_group": "Ibam", "share_of_atoms": 0.5, "formation_energy_eV_per_atom": -1.3, "structure_is_by_analogy": true}, {"formula": "RbCr3S5", "space_group": "C2/m", "share_of_atoms": 0.5, "formation_energy_eV_per_atom": -1.179, "structure_is_from": "the Materials Project"}], "energy_above_that_mixture_meV_per_atom": -6}, "structure": {"cell": {"a": 3.576, "b": 14.641, "c": 9.413}, "sites": [["Rb", "4c", 0, 0.2587, 0.25], ["Be", "4c", 0, 0.5344, 0.25], ["Cr", "4a", 0, 0, 0], ["S", "4c", 0, 0.9495, 0.25], ["S", "8f", 0, 0.3942, 0.5595]], "relaxed_in": "r²SCAN", "before_relaxation": {"source": "a calculated one from the Open Quantum Materials Database", "space_group": "Cmcm", "cell": {"a": 3.585, "b": 14.755, "c": 9.371}, "sites": [["Rb", "4c", 0, 0.257, 0.25], ["Be", "4c", 0, 0.5314, 0.25], ["Cr", "4a", 0, 0, 0], ["S", "4c", 0, 0.9476, 0.25], ["S", "8f", 0, 0.3959, 0.5598]]}}, "notes_on_the_results": {"notes": ["Through its 4 S, Be shares edges with 4 Cr, and corners with 2 Be (Be–S–Be 110°). Through its 6 S, Cr shares edges with 4 Be and 2 Cr, and corners with 2 Cr (Cr–S–Cr 145°). That count leaves out Rb.", "The formation energy is relative to bcc Rb, hcp Be, antiferromagnetic bcc Cr and orthorhombic S₈.", "The relaxed crystal is itself among the listed phases, one from OQMD.", "The band gap is indirect, from Γ to the zone-boundary point k = (0.5, 0.5, 0). The least direct gap lies at Γ. Here k is in the reciprocal axes of the conventional cell.", "Without a U, the gap in r²SCAN of a compound with moments on an open d shell can be several times too narrow."]}, "run_times": {"relaxation_and_ground_state": ["The learned potential PET-OMat, first guess at the structure, which DFT may not use (12 atoms): 9 s on 4 vCPUs (AMD EPYC).", "r²SCAN single point, 10 runs: from 11 s (12 atoms, 48 k-points, light settings) to 39 s (12 atoms, 144 k-points, spin-polarised, light settings) on 4 vCPUs (Intel Xeon), summing to 4.1 min.", "r²SCAN single point, 6 runs (spin-polarised): from 8 s (24 atoms, 24 k-points, light settings) to 22 s (48 atoms, 36 k-points, light settings) on 16 vCPUs (Intel Xeon), summing to 82 s.", "r²SCAN relaxation (12 atoms, 40 k-points, spin-polarised, 6 steps): 12 s on 16 vCPUs (Intel Xeon).", "r²SCAN single point with band energies, 2 runs (12 atoms, 192 k-points, spin-polarised): 16 s (bands at 88 k-points) and 26 s (bands at 12 k-points) on 16 vCPUs (Intel Xeon).", "Together these used 53 vCPU-minutes."]}}